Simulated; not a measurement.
{"formula": "MoNi12Ga3", "space_group": "P4/mmm", "property": "magnetocrystalline anisotropy and orbital moments", "method": {"name": "r²SCAN with spin–orbit coupling, in the projected form, by second variation, summed by tetrahedra, without the spins' canting", "program": "dft", "known_error": "On 20 ferromagnetic metals in our tests, given their measured structures and orders, it had the measured easy direction for 16 and the anisotropy constant within a factor of two for 10, but another order can reverse its sign. r²SCAN has no unique form for spins that can tilt. On 60 random magnets with small cells, in the DFT code but with smearing, older PAW data and coarser k-meshes, the spin–orbit part in its multicollinear form, which we trust less, differed from the projected form's by a median of 21%, and had the other sign for 6."}, "notes": ["The anisotropy is for 0 K, and includes the dipolar energy. We haven't tested the orbital moments against measurements.", "An element's sites are numbered as they come in the structure."], "caution": "The crystal's structure or ground state is in some doubt; see the notes after the results.", "structure": {"cell": {"a": 3.557, "c": 14.146}, "sites": [["Mo", "1a", 0, 0, 0], ["Ni", "1c", 0.5, 0.5, 0], ["Ni", "1d", 0.5, 0.5, 0.5], ["Ni", "2h", 0.5, 0.5, 0.2504], ["Ni", "4i", 0, 0.5, 0.1251], ["Ni", "4i", 0, 0.5, 0.3764], ["Ga", "1b", 0, 0, 0.5], ["Ga", "2g", 0, 0, 0.2551]], "relaxed_in": "r²SCAN", "starting_structure": "a calculated one from the Alexandria database"}, "values": {"anisotropy_constant_MJ_per_m3": -0.042, "anisotropy_energy_meV_per_magnetic_atom": -0.0095, "easy_plane_at_right_angles_to": "c", "direction_is_clear_of_the_k_point_error": true, "spin_magnetisation_T": 0.08, "orbital_moments_μB": {"spins along c": {"Ni2": 0.023, "Ni5": 0.015}, "spins along a": {"Ni2": 0.032, "Ni5": 0.016}}}, "ground_state": {"method": "r²SCAN", "program": "dft", "energy_above_hull_meV_per_atom": 0, "magnetic_order": "ferromagnetic", "kind_of_order_is_decided_in_this_method": false}, "notes_on_the_results": {"notes": ["Spin–orbit coupling is added to the collinear state by second variation. In r²SCAN the spin moments within atomic spheres are Mo −0.04, Ni2 0.44, Ni3 0.05, Ni5 0.28 μB.", "The spins lie in the plane at right angles to c. Along c they cost 0.0095 meV per magnetic atom more, so K = −0.042 MJ/m³, to within about 0.021 from the k-points and how they are summed.", "In meV per magnetic atom, the energy along a less that along c is made of −0.0012 from spin–orbit coupling in second variation with smearing, −0.0074 from removing the smearing and −0.0009 from the dipolar fields between the atoms (without a sample's shape). Half the change in each element's spin–orbit energy is Mo +0.0002, Ni −0.0013, Ga +0.0009. That splits what two elements cause together equally between them, and would add up to the first part if second order were exact. Here the shares add up to −0.0002, which is far from it, so they are at best a rough guide to which element causes the anisotropy.", "Orbital moments are means over a site's atoms, projected on orthogonalised (Löwdin) atomic orbitals, in second variation, and positive where parallel to the atom's spin.", "The anisotropy field 2|K|/M would be 1.30 T, but no field, magnetic hardness or energy product is given as a value where μ₀M is under 0.2 T.", "The dipolar part is summed over the spin density of the run without spin–orbit coupling. It leaves out each atom's field on itself, taking an atom to be all the points that lie nearest to it.", "In its projected form, r²SCAN sees the spin density only along the direction that is being tested, so a tilt of the spins away from that direction has no exchange field. Symmetry lets the spins cant when they lie along some of these directions. The projected form leaves out the energy of that canting, which can exceed the whole anisotropy, and reverse its sign.", "By the DFT code's own check, second variation's spin–orbit part may be off even in sign, through terms of higher order in the coupling or too coarse a k-mesh.", "The finest k-mesh has 2,904 points. The directions' energies are summed on it by tetrahedra, which have no smearing but converge more slowly with the k-mesh. The density, the spin and orbital moments and the elements' shares have a Gaussian smearing of 0.1 eV. The PAW data and the cutoff, of 528 eV, are the defaults of the DFT code.", "The remaining notes are on the crystal's structure and ground state.", "The magnetic order is undecided, since the lowest states are too close to rank with confidence. DFT often gives a metal weak moments that the real one lacks, so this one's may not be real."]}, "run_times": {"this_property": ["r²SCAN single point (16 atoms, 363 k-points, spin-polarised): 42 s on 8 vCPUs (Intel Xeon).", "NumPy and SciPy, dipolar sum over the spin density: 7 s on 8 vCPUs (Intel Xeon).", "r²SCAN single point with force-theorem magnetic anisotropy, continued from the converged state (16 atoms, 363 k-points, 2,904-point k-mesh for the non-self-consistent bands, spin-polarised): 7.2 min on 8 vCPUs (Intel Xeon).", "Together these used 64 vCPU-minutes."]}}